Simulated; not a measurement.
{"formula": "GdBe13", "space_group": "Fm-3c", "property": "surface energy and work function", "of": {"face": "(1 0 0)", "termination": "half a plane of Gd, with 2 Be at 0.75 Å beneath it as cut"}, "method": {"name": "r²SCAN on a slab", "program": "dft", "known_error": "In our r²SCAN tests on four faces of Fe and Ni, work functions were 0.25 to 1.0 eV too low, and Fe's mean surface energy matched measurement; other magnets' are untested."}, "notes": ["The slab was started in the crystal's magnetic order, and no other was tried at the face.", "The surface stress is rough: in our test on one face of a metal, it went from 0.8 to 1.9 N/m with the mesh and the thickness.", "The moments are sizes, for each element's outermost atoms, however deep those lie. Each is within a sphere whose radius is about 0.4 of its atom's shortest bond, so a change in that bond at the face changes the value by that alone.", "The cut leaves half of one plane on each side, and a face that ends in a whole plane can have very different values.", "The slab is bare and stoichiometric. A learned potential (PET-OMat, with Tb for Gd) chose its cut and starting positions, from which r²SCAN relaxed it. A reconstruction may have been missed, and no other thickness was tried.", "The remaining notes are on the crystal's structure and ground state.", "r²SCAN can choose the wrong magnetic order in a metal."], "values": {"surface_energy_J_per_m2": 2.26, "work_function_eV": 3.37, "tensile_surface_stress_averaged_over_directions_N_per_m": 1.5, "outer_atoms_move_out_from_slab_middle_A": {"Gd": -0.05}, "moment_within_spheres_of_topmost_atoms_μB": {"Gd": 7.17}, "their_moment_within_spheres_in_the_crystal_μB": {"Gd": 7.09}}, "structure": {"cell": {"a": 10.217}, "sites": [["Gd", "8a", 0.25, 0.25, 0.25], ["Be", "8b", 0, 0, 0], ["Be", "96i", 0, 0.1136, 0.1763]], "relaxed_in": "r²SCAN", "starting_structure": "a calculated one from the Materials Project", "slab": {"atoms": 112, "thickness_A": 20.4, "surface_cell": {"a": 7.22, "b": 7.22, "gamma": 90.0}}}, "ground_state": {"method": "r²SCAN", "program": "dft", "energy_above_hull_meV_per_atom": 0, "magnetic_order": "antiferromagnetic"}, "notes_on_the_results": {"notes": ["The cut breaks 46.0 Gd–Be (3.01 Å) and 30.7 Be–Be (2.23 to 2.24 Å) bonds per nm², for the two new faces together.", "Another cut of this face gives 2.31 J/m², as the mean of its two sides."]}, "run_times": {"this_property": ["The learned potential PET-OMat, first guess at the structure, which DFT may not use (56 atoms): 10 s on 4 vCPUs (AMD EPYC).", "The learned potential PET-OMat, screening and relaxations of candidate slabs, 6 runs: from 10 s (at most 96 atoms) to 3.5 min (at most 200 atoms, 5 faces) on 16 vCPUs (AMD EPYC), summing to 7.3 min.", "r²SCAN relaxation in a fixed cell, 5 runs (112 atoms, spin-polarised, cell with vacuum): from 77 s (25 k-points, 4 steps) to 4.0 min (20 k-points, 6 steps) on 16 vCPUs (AMD EPYC), summing to 13 min.", "r²SCAN single point, 8 runs (spin-polarised): from 39 s (56 atoms, 448 k-points) to 6.4 min (112 atoms, 48 k-points, cell with vacuum) on 16 vCPUs (AMD EPYC), summing to 21 min.", "Together these used 11 vCPU-hours.", "These runs were for 5 cuts of its faces together."]}}